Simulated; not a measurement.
{"material": "amorphous As₂₅S₇₅", "nominal_atomic_percent": {"As": 25.0, "S": 75.0}, "how_its_cells_were_made": "A learned potential (a NEP) cooled 6 melts of about 100 atoms (starting temperature 1200 K) at 0.7 K/ps, under 0.3 GPa, and another, PET-MAD, annealed them. VASP, in r²SCAN+rVV10 without spin, then relaxed each glass's atoms and volume at 0 K. The melts were cooled under a load, which was chosen to bring six trial glasses near their measured densities. So fast a quench leaves more disorder than a real glass has, and the composition may really crystallise or unmix.", "cell": "Number 4 of 5. One cell's values scatter about the glass's.", "atoms_in_the_cell": {"As": 24, "S": 73}, "structure": {"method": "A learned potential's quench, last relaxed in r²SCAN+rVV10 by our DFT code.", "cubic_cell_side_angstrom": 13.824, "positions_angstrom": {"As": [[11.29, 3.77, 6.58], [0.65, 6.12, 0.93], [0.51, 0.68, 6.3], [0.79, 6.5, 11.2], [4.42, 3.63, 7.79], [0.89, 1.98, 11.91], [12.6, 6.53, 8.58], [10.29, 10.26, 1.82], [10.12, 7.06, 5.34], [7.87, 7.2, 12.73], [12.18, 1.97, 3.87], [12.67, 13.07, 13.28], [9.12, 4.49, 0.75], [5.08, 10.67, 6.42], [4.01, 7.15, 7.94], [6.51, 13.02, 8.81], [12.42, 3.34, 0.53], [7.0, 2.36, 9.88], [3.61, 8.26, 4.36], [8.36, 12.3, 3.4], [13.64, 12.26, 9.01], [3.0, 11.13, 2.12], [4.09, 0.58, 10.94], [6.64, 10.6, 11.95]], "S": [[9.45, 12.82, 11.71], [2.47, 9.34, 0.75], [7.92, 7.13, 4.61], [10.08, 7.61, 12.96], [12.29, 9.82, 6.81], [12.77, 0.89, 11.66], [10.33, 12.49, 2.23], [12.19, 1.39, 1.71], [8.69, 11.3, 12.8], [8.4, 9.49, 9.26], [2.63, 9.78, 9.47], [7.17, 10.11, 5.8], [12.36, 11.04, 12.19], [5.84, 0.64, 1.62], [4.97, 7.72, 9.96], [10.88, 8.21, 11.1], [3.2, 6.51, 2.9], [6.01, 4.76, 6.5], [4.6, 0.42, 8.72], [1.09, 12.78, 13.44], [13.0, 1.32, 8.09], [5.35, 3.89, 9.86], [10.26, 4.86, 4.89], [4.2, 0.89, 2.82], [13.46, 6.31, 6.48], [2.72, 6.15, 13.65], [1.42, 8.91, 4.13], [7.93, 3.62, 2.5], [8.02, 3.48, 11.58], [6.63, 12.57, 1.85], [7.6, 4.95, 7.76], [0.55, 3.9, 1.51], [2.43, 5.13, 11.92], [11.61, 9.66, 3.63], [11.85, 13.48, 8.34], [5.29, 12.81, 5.72], [3.45, 8.67, 11.0], [8.01, 6.46, 1.07], [8.21, 3.01, 8.03], [8.24, 10.12, 2.77], [13.5, 4.28, 6.3], [9.61, 11.01, 8.46], [11.36, 7.63, 3.48], [9.58, 7.84, 9.59], [0.27, 9.99, 12.19], [7.19, 8.07, 6.25], [10.2, 10.59, 6.6], [5.54, 11.01, 8.61], [10.87, 5.09, 8.34], [5.12, 11.94, 13.01], [9.9, 1.5, 4.3], [0.49, 9.29, 0.35], [2.0, 8.25, 8.26], [1.64, 0.88, 13.79], [2.87, 5.22, 8.17], [9.71, 2.29, 11.78], [8.83, 1.77, 2.6], [1.01, 12.45, 7.06], [9.35, 0.72, 13.03], [11.14, 4.8, 1.74], [4.6, 9.85, 3.09], [4.82, 2.08, 4.46], [13.15, 6.06, 12.95], [4.67, 5.18, 3.25], [6.64, 8.99, 13.55], [2.0, 0.93, 10.19], [12.78, 10.11, 8.71], [12.77, 13.8, 4.8], [13.71, 5.0, 9.79], [3.75, 12.2, 11.51], [7.03, 13.38, 6.64], [3.66, 3.71, 4.48], [1.52, 10.91, 3.82]]}}, "density": {"method": "The volume that VASP's r²SCAN+rVV10 gave after the learned potential's quench.", "known_error": "It was about 4% under the measured density in 32 chalcogenide glasses and films.", "g_per_cm3": 2.6}, "thermal_conductivity": {"method": "Calculated by the harmonic theory of Allen and Feldman, in r²SCAN+rVV10 without spin, by our plane-wave PAW DFT code. That relaxed the cell's atoms again at its volume, to 0.003 eV/Å, and found its force constants by perturbation theory, at 300 eV and Γ. They were interpolated to 4×4×4 wavevectors, with the long-ranged forces of the Born charges. A mode's diffusivity sums its couplings to the others by the heat flux, and we gave that sum's delta function a Gaussian's standard deviation of 0.62 meV, which is four spacings of the lower half of the modes. The modes have Bose–Einstein statistics, and the structure is frozen at every temperature. Anharmonicity, the long free paths of sound waves, any electrons' heat and a film's interfaces are left out.", "known_error": "It usually reads low, and it failed its check on changes. For about 35 chalcogenide glasses and films at room temperature, it gave a median of about 0.75 of the measured value, and 0.6 to 1.15 for eight in ten. Most bulk selenides read about 0.7, as did Ge₂Sb₂Te₅, the best-measured film, while one laboratory's films and two Te-rich glasses mostly read high. It followed the changes among bulk Ge–Ga–Se glasses, but among like tellurides it did worse than assuming none. Other temperatures are unchecked, and many such glasses soften or crystallise below 600 K.", "cautions": ["Some of these results are doubtful; see the notes after them."], "at_300_k_w_per_m_k": 0.158, "along_x_y_and_z_at_300_k_w_per_m_k": [0.127, 0.186, 0.159], "by_temperature_w_per_m_k": {"100 K": 0.138, "150 K": 0.148, "200 K": 0.153, "250 K": 0.156, "300 K": 0.158, "400 K": 0.159, "500 K": 0.16, "600 K": 0.161}, "notes_on_the_results": {"cautions": ["In this cell, some interpolated modes away from Γ are imaginary, and are left out."]}}, "dielectric_response": {"method": "Perturbation theory in r²SCAN+rVV10 by our DFT code, on one shifted k-point, with the ions' part from the harmonic modes at Γ. One soft mode can dominate that part in a cell.", "known_error": "These weren't checked against measurements, and defect levels in a quenched cell's gap can inflate them. In 99 chalcogenide cells the electronic constant was a median 6% above that of a method in VASP, and the static one 9%.", "electronic_dielectric_constant": 5.27, "static_dielectric_constant": 6.49, "mean_born_charges_e": {"As": 1.63, "S": -0.54}}, "notes_on_the_results": {"remarks": ["One melt gave no relaxation. The relaxation stalled."]}, "run_times": ["r²SCAN+rVV10 relaxation, perturbation theory with a field and Allen–Feldman sums in our DFT code (97 atoms): 596 s on 16 vCPUs (AMD EPYC)."]}